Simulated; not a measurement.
{"formula": "Ba3P3O10Cl", "space_group": "Pca2_1", "property": "relaxed structure and ground state", "method": {"name": "r²SCAN", "program": "VASP 6.6.1", "in_general": "The crystal is relaxed with density functional theory in VASP, a plane-wave PAW code, using r²SCAN, a meta-GGA functional, with spin. DFT starts from a learned potential's guess (PET-MAD or PET-OMat) where that lies near the starting structure, and from the starting structure too where the guess goes far. A few collinear magnetic orders are tried wherever a moment survives, and the relaxation keeps the starting symmetry unless such an order lowers it. All this is at 0 K, for perfectly ordered crystals, without zero-point energy, spin–orbit coupling, a Hubbard U or long-range dispersion forces. VASP gives the energies, forces and stresses, and our own optimiser moves the atoms and the cell, with the stress corrected for the finite cutoff."}, "values": {"volume_Å3_per_atom": 16.7, "density_g_per_cm3": 4.1, "formation_energy_eV_per_atom": -2.949, "cohesive_energy_eV_per_atom": 5.63, "band_gap_eV": 6.01, "least_direct_gap_eV": 6.01, "magnetic_order": "none"}, "structure": {"cell": {"a": 14.265, "b": 5.608, "c": 14.198}, "sites": [["Ba", "4a", 0.0581, 0.0124, 0], ["Ba", "4a", 0.1841, 0.502, 0.4266], ["Ba", "4a", 0.2027, 0.9982, 0.7128], ["P", "4a", 0.0325, 0.4997, 0.6539], ["P", "4a", 0.0829, 0.5128, 0.8605], ["P", "4a", 0.1788, 0.4906, 0.1307], ["O", "4a", 0.0083, 0.5151, 0.9361], ["O", "4a", 0.0236, 0.5365, 0.7639], ["O", "4a", 0.0484, 0.2419, 0.6314], ["O", "4a", 0.0686, 0.4099, 0.1246], ["O", "4a", 0.0986, 0.6772, 0.611], ["O", "4a", 0.1379, 0.2811, 0.8576], ["O", "4a", 0.1463, 0.7309, 0.8649], ["O", "4a", 0.1863, 0.7343, 0.0852], ["O", "4a", 0.2093, 0.4863, 0.2322], ["O", "4a", 0.2218, 0.2905, 0.0722], ["Cl", "4a", 0.1209, 0.9987, 0.3612]], "relaxed_in": "r²SCAN", "starting_structure": "a measured one from the Crystallography Open Database", "before_relaxation": {"space_group": "Pca2_1", "cell": {"a": 14.277, "b": 5.597, "c": 14.159}, "sites": [["Ba", "4a", 0.0577, 0.0127, 0], ["Ba", "4a", 0.1829, 0.4991, 0.4269], ["Ba", "4a", 0.2027, 0.9973, 0.7132], ["P", "4a", 0.0349, 0.5034, 0.6515], ["P", "4a", 0.0852, 0.5137, 0.8594], ["P", "4a", 0.1774, 0.4913, 0.1316], ["O", "4a", 0.0082, 0.5182, 0.9326], ["O", "4a", 0.0298, 0.5447, 0.7604], ["O", "4a", 0.0508, 0.2467, 0.6299], ["O", "4a", 0.0676, 0.4099, 0.1254], ["O", "4a", 0.098, 0.6797, 0.605], ["O", "4a", 0.1385, 0.2804, 0.8571], ["O", "4a", 0.1481, 0.7301, 0.8671], ["O", "4a", 0.1841, 0.7352, 0.0879], ["O", "4a", 0.208, 0.4827, 0.2329], ["O", "4a", 0.2205, 0.2921, 0.0728], ["Cl", "4a", 0.1205, 0.9963, 0.3612]]}}, "measured": ["Measured at an unlisted temperature: a = 14.277 Å, b = 5.597 Å and c = 14.159 Å (Yu et al., Journal of the American Chemical Society, 2013; COD 4120694). The relaxed volume is 0.4% larger. In the measured cell, the relaxed fractional coordinates put every atom within 0.11 Å of its measured place."], "notes_on_the_results": {"notes": ["Relaxed Ba₃P₃O₁₀Cl: space group Pca2_1, 68 atoms in the primitive cell, 16.70 Å³ per atom, 4.10 g/cm³", "Neighbours: Ba1 has 9 O at 2.69 to 3.24 Å and 1 Cl at 3.23 Å [1 more O at 3.82 Å]. Ba2 has 7 O at 2.74 to 3.19 Å and 2 Cl at 3.07 and 3.10 Å [2 more O at 3.76 to 3.79 Å]. Ba3 has 8 O at 2.75 to 3.15 Å and 1 Cl at 3.28 Å [1 more O at 3.71 Å]. P1, P2 and P3 have 4 O at 1.50 to 1.64 Å. O1, O5, O6, O9 and O10 have 1 P at 1.50 to 1.52 Å and 3 Ba at 2.74 to 3.24 Å. O2 has 2 P at 1.58 and 1.62 Å (142° apart). O3 has 1 P at 1.50 Å and 2 Ba at 2.80 and 2.84 Å. O4 has 2 P at 1.58 and 1.64 Å (141° apart) and 1 Ba at 2.85 Å. O7 has 1 P at 1.52 Å and 3 Ba (1 at 2.75, 1 at 2.79 and 1 at 2.88 Å). O8 has 1 P at 1.52 Å and 3 Ba (1 at 2.69, 1 at 2.82 and 1 at 3.19 Å). Cl has 4 Ba at 3.07 to 3.28 Å. The shortest Ba–P distance is 3.44 Å.", "Formation energy: −2.949 eV per atom, from bcc Ba (space group Im-3m), black P (space group Cmce; measured enthalpies usually start from red P or else from white P, which lies higher), O₂ molecules and Cl₂ molecules.", "Magnetism: no moments survive from a start with parallel spins.", "Band gap (r²SCAN): 6.01 eV, direct, at Γ."]}, "run_times": {"this_calculation": ["The learned potential PET-MAD, first guess at the structure, which DFT may not use (68 atoms): 23 s on 4 vCPUs (Intel Xeon).", "VASP, r²SCAN single point, 2 runs (68 atoms): 17 min (4 k-points, spin-polarised, light settings) and 20 min (24 k-points) on 16 vCPUs (AMD EPYC).", "The learned potential PET-OMat, finite-difference Hessian to precondition DFT's relaxation (68 atoms): 26 s on 4 vCPUs (AMD EPYC).", "VASP, r²SCAN relaxation (68 atoms, 4 k-points, 5 steps): 49 min on 16 vCPUs (AMD EPYC).", "VASP, r²SCAN single point with band energies (68 atoms, 8 k-points, bands at 41 k-points): 92 min on 16 vCPUs (AMD EPYC).", "Together these used 47 vCPU-hours."]}}